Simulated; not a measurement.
{"formula": "Ba2CuCr2F14", "space_group": "C2/c", "property": "electric field gradients and quadrupole couplings", "method": {"name": "r²SCAN+U (U = 3 eV on Cu and 1 eV on Cr)", "program": "dft", "known_error": "In our tests on 74 crystals, none a known magnet or with a U, 83 quadrupole couplings lay typically 10% from the measured ones, but small ones can be far off, and in four salts with nearly degenerate d orbitals Fe's Mössbauer splittings were mostly 1.6 to 3 times too large."}, "notes": ["The gradients are for atoms at rest. Vzz is the tensor's principal value of largest size. A coupling is the size of eQVzz/h, for the isotope's tabulated quadrupole moment Q (Stone, IAEA, INDC(NDS)-0833, 2021). A site's number counts its element's sites in the structure's order.", "The gradients are those of the magnetic state, whose order, uneven filling of the orbitals or slight distortion can give a site a gradient or an asymmetry that the structure's symmetry forbids. Where it makes a site's atoms differ, the largest is given. An NQR line leaves out the hyperfine field of that order, which would split it.", "The remaining notes are on the crystal's structure and ground state.", "In our tests on five chlorides and bromides, the gap in r²SCAN with a U was up to 1.5 eV too narrow. We have tested no fluoride, whose gap may be several eV too narrow.", "r²SCAN+U can choose the wrong magnetic order, or give one to a crystal that really has none."], "caution": "Some of these results are doubtful; see the notes after them.", "values": {"sites": {"Ba": {"Vzz_1e21_V_per_m2": -6.85, "asymmetry": 0.61, "isotope": "137Ba", "quadrupole_coupling_size_MHz": 39.1, "highest_NQR_line_MHz": 20.7}, "Cu": {"Vzz_1e21_V_per_m2": -16.0, "asymmetry": 0.68, "Vzz_axis": "at 89° to its shortest bond (to F)", "isotope": "63Cu", "quadrupole_coupling_size_MHz": 85.3, "highest_NQR_line_MHz": 45.9}, "Cr": {"Vzz_1e21_V_per_m2": -8.58, "asymmetry": 0.16, "isotope": "53Cr", "quadrupole_coupling_size_MHz": 31.1, "highest_NQR_line_MHz": 15.6}, "F1": {"Vzz_1e21_V_per_m2": 9.12, "asymmetry": 0.96}, "F2": {"Vzz_1e21_V_per_m2": 10.6, "asymmetry": 0.25}, "F3": {"Vzz_1e21_V_per_m2": 10.9, "asymmetry": 0.55}, "F4": {"Vzz_1e21_V_per_m2": 8.76, "asymmetry": 0.87}, "F5": {"Vzz_1e21_V_per_m2": 8.65, "asymmetry": 0.55}, "F6": {"Vzz_1e21_V_per_m2": 10.4, "asymmetry": 0.34}, "F7": {"Vzz_1e21_V_per_m2": 8.68, "asymmetry": 0.4}}}, "structure": {"cell": {"a": 14.005, "b": 5.163, "c": 15.011, "beta": 91.64}, "sites": [["Ba", "8f", 0.1776, 0.4498, 0.1226], ["Cu", "4a", 0, 0, 0], ["Cr", "8f", 0.1253, 0.4877, 0.3766], ["F", "8f", 0.008, 0.4362, 0.8407], ["F", "8f", 0.0657, 0.0555, 0.1057], ["F", "8f", 0.0785, 0.3191, 0.4794], ["F", "8f", 0.1389, 0.2001, 0.3143], ["F", "8f", 0.1341, 0.2175, 0.9457], ["F", "8f", 0.1814, 0.3316, 0.7841], ["F", "8f", 0.2462, 0.4315, 0.4253]], "relaxed_in": "r²SCAN+U (U = 3 eV on Cu and 1 eV on Cr)", "starting_structure": "a calculated one from the Materials Project"}, "ground_state": {"method": "r²SCAN+U", "program": "dft", "energy_above_hull_meV_per_atom": 46, "magnetic_order": "antiferromagnetic", "kind_of_order_is_decided_in_this_method": false}, "notes_on_the_results": {"notes": ["By Löwdin's projections, Cu's d orbitals hold 9.15 electrons, and dxy + dx²−y² − (dxz + dyz)/2 − dz² is −0.67, with z along the axis of Vzz. These counts move charge from anions to cations, so they compare only between sites with like neighbours, and to about 0.03 electron. A positive imbalance makes Vzz more positive, but uneven p orbitals, which aren't counted, often outweigh it.", "Where the asymmetry is near 1, Vzz's sign and axis say little.", "The remaining notes are on the crystal's structure and ground state.", "The magnetic order is undecided, since the lowest states are too close to rank with confidence.", "The electrons with a U may settle in several states, and this is the lowest that a search found in this cell."]}, "run_times": {"this_property": ["r²SCAN+U single point with electric field gradients (38 atoms, 80 k-points, spin-polarised): 2.1 min on 16 vCPUs (AMD EPYC).", "r²SCAN+U single point (38 atoms, 80 k-points, spin-polarised): 2.2 min on 16 vCPUs (AMD EPYC).", "Together these used 69 vCPU-minutes."]}}